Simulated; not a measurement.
{"formula": "Mg5TeSe4", "space_group": "I-4m2", "property": "barrier to an atom's migration", "of": {"atom": "Se", "mechanism": "interstitial", "path": "the easiest that leads in all three directions"}, "method": {"name": "r²SCAN+rVV10 in a supercell, on paths from nudged elastic bands in the learned potential PET-MAD", "program": "The DFT code, with UPET 0.3.1 and ASE 3.30 for the paths", "known_error": "For insulators' own interstitials we have compared only four barriers with measurements, and plain r²SCAN was 0.2 to 0.4 eV too low for F in three fluorites, and 0.06 for Ag in AgBr."}, "notes": ["The barrier is the least energy, above the lowest form of one isolated interstitial, at which the hops that were found join into one network in three directions. The energy to make the interstitial, its binding to other defects, and zero-point motion are left out.", "The supercell has 90 atoms and repeats every 12.8 Å, with the crystal's lattice held. The supercell is neutral, but its interstitial may pass charge to the crystal's bands, and a real one may be charged.", "The potential's own figures, the hops' lengths and the size corrections come from structures that the learned potential PET-MAD relaxed and DFT didn't. The potential was trained on r²SCAN.", "Each energy has its own size correction, for the strain between the defect and its periodic copies, which the potential finds in a cell of 180 atoms.", "For such a defect a potential can be much farther from DFT than for a simple ion in a salt.", "An element's sites are numbered in the order in which the structure lists them.", "The search follows a limited number of forms and hops, and can miss a lower path.", "Fixed settings of the search for hops, unless a run says otherwise: BFGS relaxes the defect's forms to 0.015 eV/Å or for 150 steps, whichever comes first. Each hop is first relaxed halfway along, in up to 5 of the roomiest ways past the atoms in between. Only hops that may bear on a barrier, and a few more, get a band, by one of those ways. Another way gets one only if its middle lies below that band's top, so a lower way can be missed. A band starts with 5 to 9 images between its ends, and has springs of 1 eV/Å² and the improved tangent. FIRE moves it to 0.3 eV/Å or for 25 steps, and then, with its top image climbing and looser limits for the others, to 0.04 eV/Å or for 80 steps. A band that passes a resting place is split there. A top image that hasn't settled is then moved on its own, by BFGS. A hop is given up if its ends relax to other places, if over 0.12 eV/Å is left on its top image, or if an atom jumps over 2.2 Å between images. In a larger cell BFGS relaxes each form and saddle to 0.01 eV/Å or for 110 steps, with a saddle kept from moving along its unstable mode, or along its band if none is found. It counts as lost there if its fastest atom's distance to one of its 4 nearest neighbours changes by over 0.3 Å. Any band still running 120 minutes into the search is stopped, and so is any relaxation at 180 minutes.", "Fixed settings of the denser bands in PET-MAD: up to 12 hops that still have no saddle, and may decide the easiest path or the barrier that was asked for, get such bands from two starts, and keep the lower. Those have 7 to 35 images between their ends, whatever number the run has set, and springs of 5 eV/Å². FIRE moves them whole for up to 250 steps, and only then do their top images climb, by BFGS. They are given up 220 minutes into the search, and in this potential the search's other two limits on time are 180 minutes longer than usual.", "Fixed settings of DFT's correction of a hop: it takes up to 10 quasi-Newton steps, which start from the potential's force constants and move no atom over 0.2 Å. They end once the next is predicted to change the energy by under 0.02 eV, or 0.06 after the last that is allowed, and that change is added. A saddle whose first forces reach 0.15 eV/Å (rms) is also tested by a step off it, if any step is left.", "The values leave out spin–orbit coupling.", "The remaining notes are on the crystal's structure and ground state.", "The gap in r²SCAN+rVV10 is typically 20 to 30% too narrow, by our tests."], "values": {"barrier_in_all_three_directions_eV": 0.74, "hops_calculated_in_DFT": [{"between": "form B and form C", "atoms_move_by_Å": [1.8, 1.19], "saddle_above_the_lowest_form_eV": 0.53}, {"between": "form B and form E", "atoms_move_by_Å": [1.83, 1.3, 1.25], "saddle_above_the_lowest_form_eV": 0.61}, {"between": "form B and form E", "atoms_move_by_Å": [2.31, 1.3, 1.25], "saddle_above_the_lowest_form_eV": 0.64}, {"between": "form E and form E", "atoms_move_by_Å": [2.27, 1.23, 1.23], "saddle_above_the_lowest_form_eV": 0.65}, {"between": "form E and form E", "atoms_move_by_Å": [1.74, 1.23, 1.23], "saddle_above_the_lowest_form_eV": 0.66}, {"between": "form B and form E", "atoms_move_in_step": false, "atoms_move_by_Å": [2.34, 1.3, 1.25], "saddle_above_the_lowest_form_eV": 0.7}, {"between": "form A and form C", "length_Å": 0.9, "saddle_above_the_lowest_form_eV": 0.73}, {"between": "form E and form G", "atoms_move_in_step": false, "atoms_move_by_Å": [2.21, 1.25, 1.23], "saddle_above_the_lowest_form_eV": 0.74}, {"between": "form A and form B", "atoms_move_in_step": false, "atoms_move_by_Å": [2.6, 1.19], "saddle_above_the_lowest_form_eV": 0.74}, {"between": "form C and form C", "length_Å": 2.58, "saddle_above_the_lowest_form_eV": 0.74}, {"between": "form E and form G", "atoms_move_by_Å": [1.64, 0.76], "saddle_above_the_lowest_form_eV": 0.74}, {"between": "form C and form H", "length_Å": 2.61, "saddle_above_the_lowest_form_eV": 0.77}, {"between": "form B and form H", "atoms_move_in_step": false, "atoms_move_by_Å": [2.47, 1.19], "saddle_above_the_lowest_form_eV": 0.77}], "energy_above_the_lowest_form_eV": {"form A": 0.0, "form B": 0.13, "form H": 0.77}, "neighbours_of_the_moving_atom": {"at_the_limiting_saddle": "3 Mg at 2.51 to 2.73 Å and 1 Te at 2.55 Å", "nearest_other_atom_there": "Te at 3.37 Å", "nearest_Mg_there_had_they_not_moved": "2.40 to 2.80 Å"}, "size_correction_in_the_barrier_eV": 0.01, "by_the_learned_potential_alone": {"barrier_in_all_three_directions_eV": 0.78, "energies_along_the_limiting_hop_without_size_correction_eV": [0.17, 0.42, 0.73, 0.37, 0.01, 0.22, 0.77, 0.3, 0.18, 0.22, 0.36, 0.24, 0.16], "limiting_hop_bows_by_Å": 1.7}}, "structure": {"cell": {"a": 4.274, "c": 29.988}, "sites": [["Mg", "2a", 0, 0, 0], ["Mg", "4e", 0, 0, 0.1925], ["Mg", "4e", 0, 0, 0.4041], ["Te", "2c", 0, 0.5, 0.25], ["Se", "4f", 0, 0.5, 0.048], ["Se", "4f", 0, 0.5, 0.6441]], "relaxed_in": "r²SCAN+rVV10", "starting_structure": "a calculated one, made by putting other elements into a structure from the Materials Project or the Crystallography Open Database and relaxing it with the learned potential PET-OMat"}, "ground_state": {"method": "r²SCAN+rVV10", "program": "dft", "energy_above_hull_meV_per_atom": 30, "magnetic_order": "none"}, "notes_on_the_results": {"notes": ["As the potential relaxes it, without DFT, the interstitial can rest in several forms. Form A is at (0.00, 0.20, 0.26), with 3 Mg at 2.50 to 2.69 Å and 1 Te at 2.63 Å (1 atom of Te has moved 1.4 Å). Form B, which is 0.14 eV higher, is a pair of Se atoms 2.43 Å apart, in place of one on a site of Se2. Form C, which is 0.23 eV higher, is at (0.18, 0.44, 0.21), with 2 Mg at 2.46 to 2.56 Å and 1 Te at 2.56 Å (1 atom of Te has moved 1.2 Å). Form D, which is 0.20 eV higher, is a pair of Se atoms 2.41 Å apart, in place of one on a site of Se2. Form E, which is 0.23 eV higher, is a pair of Se atoms 2.41 Å apart, in place of one on a site of Se1. Form F, which is 0.26 eV higher, is a pair of Se atoms 2.40 Å apart, in place of one on a site of Se2. Form G, which is 0.42 eV higher, is a pair of Se atoms 2.40 Å apart, in place of one on a site of Se1. Form H, which is 0.83 eV higher, is at (0.50, 0.00, 0.25), with 4 Mg at 2.66 to 2.70 Å and 2 Te at 2.83 to 2.90 Å.", "The path passes a resting place that DFT didn't calculate, and that the potential, on a structure that it alone relaxed, puts within 0.18 eV of the lowest form. If DFT had it lower than that form, the barrier would be higher by the difference. For the lowest interstitial, the other forms and the other saddles, DFT's energy is that of a structure which the potential relaxed and DFT didn't, since DFT's forces on it were already small. As the potential relaxes it, form C has equivalent places 0.5 Å apart, which the search counts as one. No saddle was sought for the step between them, so if the path needs that step, the barrier may be higher.", "In the potential, and before any correction for the cell's size, the limiting hop has a resting place on the way, 0.76 eV below the saddle.", "The interstitial and the saddle were both started with a spin, and ended with none.", "On the potential's interstitial and saddle, r²SCAN+rVV10 found forces of 0.04 eV/Å (rms). Relaxing the saddle in r²SCAN+rVV10 moved atoms by up to 0.08 Å. That took 1 step for the saddle.", "Of 40 candidate hops, the potential has a finished band for 31. The search dropped 9 of the 40 beforehand, for lying over about 5 eV halfway or for sliding to another resting place. With no correction for the cell's size, it has the limiting hop's top at 0.77 eV. The lowest hops that this calculation left to the potential are one from form A to form A, of 1.74 Å along a, with its top at 0.42 eV; one from form C to form C, of 1.63 Å in the ab plane, at 0.42 eV; one from form B to form F, in which 2 atoms move together, by 1.60 and 0.85 Å, at 0.64 eV.", "The easiest path, which crosses the crystal in the ab plane, takes 0.56 eV, by a calculation that rests partly on structures which only the potential relaxed.", "In the supercell the potential has 0.61 eV for the saddle that limits its own easiest path, and on the same structures, with no atom moved, a second potential, PET-OMat, has 0.53 eV."]}, "run_times": {"this_property": ["The learned potential PET-MAD, relaxations and nudged elastic bands for an interstitial's hops, then single points of the smaller cell in PET-OMat (91 atoms, at least 31 paths, minima and saddles relaxed again with 181 atoms): 1.7 h on 16 vCPUs (AMD EPYC).", "The learned potential PET-MAD, finite-difference Hessian to precondition DFT's steps, 16 runs (91 atoms): 71 s to 2.7 min each on 4 vCPUs, summing to 34 min.", "r²SCAN+rVV10 single point, 17 runs (91 atoms, 1 k-point, spin-polarised): 43 s to 2.0 min each on 16 vCPUs (Intel Xeon), summing to 19 min.", "Together these used 35 vCPU-hours."]}}